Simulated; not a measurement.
{"formula": "SrAg4In2Al", "space_group": "R-3m", "property": "orbital make-up of the electronic states", "method": {"name": "r²SCAN, with Löwdin's projections of the states", "program": "our DFT code", "known_error": "In our tests on 61 crystals, our DFT code and VASP agreed within 0.05 eV on a centre and 1 point on a share nine times in ten, but another choice of orbitals often changes a share by 10 to 60% of itself, and typically moves a centre by 0.1 eV, or by 0.3 for an early metal's d and 0.7 for a metal's p."}, "notes": ["Our DFT code projects the states on free atoms' orbitals, made orthogonal by Löwdin's method, and our own script averages over energy, so counts and shares are approximate.", "A shell's centre is the mean energy of the middle 80% of its filled states, over all its element's atoms, and its marks are the means around their 10% and 90% points. Its count includes its share of the bonds, so a formally empty shell has one too.", "Energies are from the Fermi level, and states are counted down to −12 eV, or −17 for In 5s, In 5p and Al 3p. A shell may have gaps between its marks, so its centre is a mean and needn't be a level. Weight in a distant band can pull a mark far out, and the centre too.", "Densities of states are of both spins, and are converged to about 5%, except beside narrow peaks and in dips. Those at the Fermi level are averaged over about 0.1 eV, so beside a steep edge they take in its tail.", "The rest of the states lies in shells that aren't named, such as most elements' outer s, or in no orbital, as between the atoms. Most metals' empty p shells aren't projected on, so their neighbours' counts and shares take in part of that weight.", "The empty d shell of Sr is projected on for the shares, and not for the counts.", "The d shell of Sr is wide enough to take in part of the neighbours' states, so its weight at the Fermi level can be too high.", "These states are calculated without spin–orbit coupling, which would split In 5p."], "structure": {"cell": {"a": 4.666, "c": 28.414}, "sites": [["Sr", "3a", 0, 0, 0], ["Ag", "6c", 0, 0, 0.141], ["Ag", "6c", 0, 0, 0.408], ["In", "6c", 0, 0, 0.2472], ["Al", "3b", 0, 0, 0.5]], "relaxed_in": "r²SCAN", "starting_structure": "a calculated one from the Alexandria database"}, "values": {"filled_shells": {"Ag 4d": {"electrons_per_atom": 9.8, "centre_eV": -5.42, "lower_mark_eV": -6.3, "upper_mark_eV": -4.5}, "In 5s": {"electrons_per_atom": 1.5, "centre_eV": -5.58, "lower_mark_eV": -7.9, "upper_mark_eV": -1.5}, "In 5p": {"electrons_per_atom": 2.6, "centre_eV": -2.63, "lower_mark_eV": -6.2, "upper_mark_eV": -0.4}, "Al 3p": {"electrons_per_atom": 2.4, "centre_eV": -3.84, "lower_mark_eV": -7.3, "upper_mark_eV": -0.7}}, "states_at_the_fermi_level_per_eV_per_atom": 0.32, "mean_states_per_eV_per_atom_in_ranges_from_the_fermi_level": {"−1.5 to 0 eV": 0.34, "−0.3 to 0 eV": 0.33, "0 to 0.3 eV": 0.32, "0 to 1.5 eV": 0.36}, "shares_at_the_fermi_level_percent": {"In 5p": 35, "Sr 4d": 24, "Al 3p": 11, "Ag 4d": 7, "In 5s": 4, "the rest": 19}, "states_at_the_fermi_level_per_eV_per_atom_of_its_element": {"Sr 4d": 0.6, "Ag 4d": 0.043, "In 5s": 0.057, "In 5p": 0.44, "Al 3p": 0.29}}, "ground_state": {"method": "r²SCAN", "program": "our DFT code", "energy_above_hull_meV_per_atom": 122, "magnetic_order": "none"}, "notes_on_the_results": {"notes": ["Within 1.5 eV of the Fermi level the density of states, per eV and atom and averaged over about 0.1 eV, is highest (0.46) at the lower end of that range. Within 1.5 eV of the Fermi level it is lowest (0.29) at +0.55 eV."]}, "run_times": {"this_property": ["Our DFT code, r²SCAN single point with density of states, 2 runs (8 atoms, 9×9×9 k-mesh, 16×16×16 k-mesh for the density of states): 22 to 39 s each on 16 vCPUs.", "Of these, the runs added for the analysis of the shells (methods run: r²SCAN) used 10 vCPU-minutes.", "Of these, the runs added for the analysis of the Fermi level (methods run: r²SCAN) used 5.9 vCPU-minutes.", "A calculation may also rest on runs that weren't added for it."]}}